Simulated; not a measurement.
{"formula": "Sb2S3", "space_group": "Pnma", "property": "Raman spectrum", "method": {"name": "harmonic modes at Γ, from force constants by displacements in r²SCAN+rVV10, and Born charges and Raman tensors by perturbation theory in r²SCAN, with Placzek's formula for a powder's areas at 532 nm and 300 K, off resonance", "program": "Our DFT code, with our own scripts for the modes, their symmetries and their areas", "known_error": "In our tests on 40 insulators, half of 110 measured Raman lines were met within 1.4%, and nine in ten within 7%; the line of largest area was the one that is measured strongest in 8 of 10 crystals (whose spectra we took from memory), and no efficiency was set against a measured one."}, "notes": ["Strongest means of largest area. Widths aren't calculated, and a narrow line may stand taller.", "Only a few kinds of bond are examined in naming a mode's motion, so it may also stretch others.", "The values leave out spin–orbit coupling.", "The remaining notes are on the crystal's structure and ground state.", "The gap in r²SCAN+rVV10 is typically 20 to 30% too narrow, by our tests."], "caution": "Some of these results are doubtful; see the notes after them.", "structure": {"cell": {"a": 11.472, "b": 3.841, "c": 11.215}, "sites": [["Sb", "4c", 0.029, 0.25, 0.1734], ["Sb", "4c", 0.3525, 0.25, 0.9652], ["S", "4c", 0.0496, 0.25, 0.6224], ["S", "4c", 0.2048, 0.25, 0.3092], ["S", "4c", 0.376, 0.25, 0.5607]], "relaxed_in": "r²SCAN+rVV10", "starting_structure": "a measured one from the Crystallography Open Database"}, "values": {"lines_allowed_by_symmetry": 30, "strongest_line_cm-1": 285, "strongest_line_percent_of_area": 16, "strongest_line_efficiency_1e-9_per_cm_per_sr": 13000, "total_efficiency_1e-9_per_cm_per_sr": 80000, "lines": [{"frequency_cm-1": 38, "symmetry": "B1g", "area_percent_of_strongest": null, "kinetic_energy_and_motion": "Sb 98%"}, {"frequency_cm-1": 40, "symmetry": "B3g", "area_percent_of_strongest": null, "kinetic_energy_and_motion": "Sb 98%"}, {"frequency_cm-1": 48, "symmetry": "B2g", "area_percent_of_strongest": null, "kinetic_energy_and_motion": "Sb 86%"}, {"frequency_cm-1": 50, "symmetry": "Ag", "area_percent_of_strongest": 66, "kinetic_energy_and_motion": "Sb 87%"}, {"frequency_cm-1": 61, "symmetry": "B3g", "area_percent_of_strongest": 50, "kinetic_energy_and_motion": "Sb 89%"}, {"frequency_cm-1": 62, "symmetry": "B1g", "area_percent_of_strongest": "<1", "kinetic_energy_and_motion": "Sb 90%"}, {"frequency_cm-1": 73, "symmetry": "Ag", "area_percent_of_strongest": 4, "kinetic_energy_and_motion": "Sb 82%, S 18%"}, {"frequency_cm-1": 90, "symmetry": "B2g", "area_percent_of_strongest": 9, "kinetic_energy_and_motion": "Sb 79%, S 21%"}, {"frequency_cm-1": 105, "symmetry": "Ag", "area_percent_of_strongest": 6, "kinetic_energy_and_motion": "Sb 85%, S 15%"}, {"frequency_cm-1": 116, "symmetry": "B2g", "area_percent_of_strongest": 6, "kinetic_energy_and_motion": "Sb 85%, S 15%"}, {"frequency_cm-1": 122, "symmetry": "B2g", "area_percent_of_strongest": 4, "kinetic_energy_and_motion": "Sb 85%, S 15%"}, {"frequency_cm-1": 127, "symmetry": "Ag", "area_percent_of_strongest": 17, "kinetic_energy_and_motion": "Sb 81%, S 19%"}, {"frequency_cm-1": 158, "symmetry": "B2g", "area_percent_of_strongest": 14, "kinetic_energy_and_motion": "S 95%"}, {"frequency_cm-1": 160, "symmetry": "Ag", "area_percent_of_strongest": 13, "kinetic_energy_and_motion": "S 93%"}, {"frequency_cm-1": 189, "symmetry": "B1g", "area_percent_of_strongest": 5, "kinetic_energy_and_motion": "S 100%; stretches Sb–S"}, {"frequency_cm-1": 190, "symmetry": "Ag", "area_percent_of_strongest": 47, "kinetic_energy_and_motion": "S 96%; stretches Sb–S"}, {"frequency_cm-1": 193, "symmetry": "B3g", "area_percent_of_strongest": 5, "kinetic_energy_and_motion": "S 99%; stretches Sb–S"}, {"frequency_cm-1": 193, "symmetry": "B2g", "area_percent_of_strongest": "<1", "kinetic_energy_and_motion": "S 97%; stretches Sb–S"}, {"frequency_cm-1": 202, "symmetry": "B3g", "area_percent_of_strongest": 57, "kinetic_energy_and_motion": "S 95%; stretches Sb–S"}, {"frequency_cm-1": 204, "symmetry": "B1g", "area_percent_of_strongest": 8, "kinetic_energy_and_motion": "S 95%; stretches Sb–S"}, {"frequency_cm-1": 237, "symmetry": "B1g", "area_percent_of_strongest": 28, "kinetic_energy_and_motion": "S 93%; stretches Sb–S"}, {"frequency_cm-1": 238, "symmetry": "B3g", "area_percent_of_strongest": 26, "kinetic_energy_and_motion": "S 93%; stretches Sb–S"}, {"frequency_cm-1": 257, "symmetry": "Ag", "area_percent_of_strongest": 11, "kinetic_energy_and_motion": "S 86%; stretches Sb–S"}, {"frequency_cm-1": 257, "symmetry": "B2g", "area_percent_of_strongest": "<1", "kinetic_energy_and_motion": "S 86%; stretches Sb–S"}, {"frequency_cm-1": 285, "symmetry": "Ag", "area_percent_of_strongest": 100, "kinetic_energy_and_motion": "S 84%, Sb 16%; stretches Sb–S"}, {"frequency_cm-1": 298, "symmetry": "B2g", "area_percent_of_strongest": 1, "kinetic_energy_and_motion": "S 82%, Sb 18%; stretches Sb–S"}, {"frequency_cm-1": 302, "symmetry": "Ag", "area_percent_of_strongest": 76, "kinetic_energy_and_motion": "S 90%; stretches Sb–S"}, {"frequency_cm-1": 312, "symmetry": "B2g", "area_percent_of_strongest": 16, "kinetic_energy_and_motion": "S 89%; stretches Sb–S"}, {"frequency_cm-1": 314, "symmetry": "Ag", "area_percent_of_strongest": 40, "kinetic_energy_and_motion": "S 86%; stretches Sb–S"}, {"frequency_cm-1": 315, "symmetry": "B2g", "area_percent_of_strongest": "<1", "kinetic_energy_and_motion": "S 85%, Sb 15%; stretches Sb–S"}], "optical_modes_by_where_symmetry_allows_them": {"Raman": "10Ag + 5B1g + 10B2g + 5B3g", "infrared": "9B1u + 4B2u + 9B3u", "neither Raman nor infrared": "5Au"}, "mean_electronic_permittivity": 11.17}, "measured": ["Measured: electronic permittivity 9.5 (along c, 320 K, infrared reflectance).", "Measured: electronic permittivity 7.2 (orthorhombic, in the basal plane)."], "ground_state": {"method": "r²SCAN+rVV10", "program": "our DFT code", "energy_above_hull_meV_per_atom": 0, "magnetic_order": "none"}, "notes_on_the_results": {"notes": ["Its lines under 50 cm⁻¹ aren't counted among the strongest, in the shares or in the efficiencies. They lie close to the laser's own line, and their areas go nearly as the inverse square of an unsure frequency. As calculated, and in percent of the strongest line above 50 cm⁻¹, those areas are 19 at 38, 70 at 40 and 6 at 48 cm⁻¹.", "This crystal's measured lines, matched by symmetry and order, are as quoted by Liu et al. (arXiv:1402.0954).", "The line at 302 cm⁻¹ is 76% as strong as the strongest, so the calculation's error could make them change places.", "In the vibration at 285 cm⁻¹, with the largest move of an atom taken as 0.1 Å, the first-order changes of length include −0.07 to +0.08 Å for Sb–S (2.47 to 2.84 Å long, and changing most at 2.54).", "With a least direct gap of only 1.59 eV in r²SCAN+rVV10, the Raman strengths are rough, and in our test a gap of 1.2 eV gave ZnO the wrong strongest line. They grow fast as a gap narrows, so any error in the gap shows in them, and a laser of 2.33 eV that is near the real gap, or above it, gives other strengths, by resonance.", "A separate calculation of its harmonic spectrum, by frozen waves, found no imaginary mode at its own wavevectors.", "The remaining notes are on the crystal's structure and ground state.", "Only estimates put some other structures of this formula higher, so one may still be lower. They rest partly on a stored DFT result in ABINIT's r²SCAN, shifted by a fit to the scale of our DFT code's r²SCAN+rVV10, and partly on a structure that a learned potential relaxed, and DFT didn't."]}, "run_times": {"this_property": ["Our DFT code, r²SCAN+rVV10 finite-difference Γ-point phonons with their ground state (20 atoms, 32 k-points): 1.9 min on 16 vCPUs (AMD EPYC).", "Our DFT code, r²SCAN DFPT permittivity and Born charges with their ground state (20 atoms, 32 k-points, further k-points of its own for the field's response): 79 s on 16 vCPUs (AMD EPYC).", "Our DFT code, r²SCAN DFPT Raman tensors and χ⁽²⁾ with their ground state (20 atoms, 24 k-points, 160-point k-mesh for the density and further k-points of its own for the field's response): 6.1 min on 16 vCPUs (AMD EPYC).", "Together these used 2.5 vCPU-hours."]}}